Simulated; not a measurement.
{"formula": "Mg2NF", "space_group": "I4_1/amd", "property": "dielectric response", "method": {"name": "r²SCAN perturbation theory, at 0 K", "program": "dft", "known_error": "In our tests against measurements, in r²SCAN, electronic permittivities of main-group and closed-shell compounds were typically 4% too high (65 crystals), and static ones under 20 were 4% off (85, mostly measured at room temperature)."}, "notes": ["The indices and the reflectance, at normal incidence, hold well below the gap and above the vibrations, and the polarisability is by Clausius and Mossotti's relation. A single permittivity is a mean over directions, and the single index and the reflectance follow from the mean electronic permittivity. The principal indices are listed lowest first, and the birefringence is their spread.", "Tensors have x along a and y in the plane of a and b, and a Born tensor is that of the atom at its site's listed position, with a row for each direction of the field.", "The listed frequencies are harmonic, at Γ and transverse, with each degenerate set given once. Stability away from Γ wasn't calculated.", "The remaining notes are on the crystal's structure and ground state.", "The gap in r²SCAN is typically 20 to 30% too narrow, by our tests."], "values": {"static_permittivity": 10.2, "electronic_permittivity": 3.43, "ionic_permittivity": 6.76, "refractive_index": 1.85, "principal_refractive_indices": [1.834, 1.834, 1.89], "birefringence": 0.056, "reflectance_below_the_gap": 0.089, "electronic_polarisability_Å3_per_formula_unit": 4.68, "static_permittivity_tensor": [[9.02, 0, 0], [0, 9.02, 0], [0, 0, 12.5]], "electronic_permittivity_tensor": [[3.36, 0, 0], [0, 3.36, 0], [0, 0, 3.57]], "born_charges_e": [{"site": "Mg", "mean": 1.85, "tensor": [[1.65, 0, 0], [0, 2.1, 0], [0, 0, 1.8]]}, {"site": "N", "mean": -2.2, "tensor": [[-2.08, 0, 0], [0, -2.08, 0], [0, 0, -2.46]]}, {"site": "F", "mean": -1.49, "tensor": [[-1.66, 0, 0], [0, -1.66, 0], [0, 0, -1.15]]}], "infrared_active_frequencies_cm-1": [160, 312, 338, 483, 553], "permittivity_that_each_adds": [1.96, 2.81, 0.05, 1.02, 0.92], "other_optical_frequencies_cm-1": [118, 202, 297, 318, 320, 389, 400, 559, 582], "highest_polar_longitudinal_frequency_cm-1": 699}, "structure": {"origin_choice": 2, "cell": {"a": 4.173, "c": 10.054}, "sites": [["Mg", "8e", 0, 0.25, 0.0874], ["N", "4a", 0, 0.75, 0.125], ["F", "4b", 0, 0.25, 0.375]], "relaxed_in": "r²SCAN", "starting_structure": "a calculated one from the Materials Project"}, "ground_state": {"method": "r²SCAN", "program": "dft", "energy_above_hull_meV_per_atom": 4, "magnetic_order": "none"}, "notes_on_the_results": {"notes": ["Of the 6.76 that the ions add to the mean permittivity, 2.81 comes from the vibration at 312 cm⁻¹ (kinetic energy 66% F and 34% Mg), 1.96 from that at 160 cm⁻¹ (76% F and 21% Mg) and 1.02 from that at 483 cm⁻¹ (80% N and 19% Mg). The polar vibrations' mean frequency, weighted by what each adds and taken over inverse squares, is 244 cm⁻¹.", "The lowest optical vibration's kinetic energy is 94% F, and the highest one's 99% N.", "The structure's symmetry forbids piezoelectricity."]}, "run_times": {"this_property": ["r²SCAN DFPT Γ-point phonons, permittivity and Born charges with their ground state (8 atoms, 200 k-points, further k-points of its own for the field's response): 12 s on 16 vCPUs (AMD EPYC)."]}}